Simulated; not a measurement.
{"formula": "Ag3Au6In", "space_group": "P2_1/m", "property": "band gap", "method": {"name": "HSE06, without phonons or spin–orbit coupling", "program": "dft", "known_error": "In our tests HSE06 closed several narrow gaps, of up to 0.3 eV, and an optical one of 0.75 eV. A zero can also be false where the real crystal has a lower symmetry."}, "values": {"band_gap_eV": 0.0, "band_gap_with_spin_orbit_eV": null}, "structure": {"cell": {"a": 9.296, "b": 4.145, "c": 9.274, "beta": 91.12}, "sites": [["Ag", "2e", 0.0517, 0.25, 0.3993], ["Ag", "2e", 0.2488, 0.25, 0.0075], ["Ag", "2e", 0.8455, 0.25, 0.7982], ["Au", "2e", 0.138, 0.25, 0.7052], ["Au", "2e", 0.3553, 0.25, 0.3083], ["Au", "2e", 0.5506, 0.25, 0.9015], ["Au", "2e", 0.6598, 0.25, 0.1908], ["Au", "2e", 0.7541, 0.25, 0.4981], ["Au", "2e", 0.9537, 0.25, 0.0965], ["In", "2e", 0.4358, 0.25, 0.616]], "relaxed_in": "r²SCAN", "starting_structure": "a calculated one from the Alexandria database"}, "ground_state": {"method": "r²SCAN", "program": "dft", "energy_above_hull_meV_per_atom": 23, "band_gap_eV": 0.0, "band_gap_with_spin_orbit_eV": 0.0, "magnetic_order": "none"}, "notes_on_the_results": {"notes": ["HSE06 with spin–orbit coupling wasn't run, since so plain a metal would have no gap with it either."]}, "run_times": {"this_property": ["HSE06 single point with band energies (20 atoms, 48 k-points, bands at 9 k-points): 71 s on 32 vCPUs (Intel Xeon)."]}}